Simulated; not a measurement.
{"formula": "Li6MgPb2", "space_group": "P-3m1", "property": "Bader charges", "method": {"name": "r²SCAN, with Bader's analysis of the density", "program": "our DFT code", "known_error": "In our tests on over 100 crystals, our DFT code's and VASP's mean charges of an element differed by 0.01 e in the median, and by about 0.3 e at most, in perchlorates, where our DFT code's match a calculation with all the electrons."}, "notes": ["A Bader charge is not an oxidation state: in a salt it's usually smaller, and in an alloy it also counts how the atoms share the space.", "Our own script averages the atoms' charges, and gives any maximum of the density on a bond between two like atoms of a non-metal or metalloid to those atoms.", "Electrons between the atoms, as in an electride, count as an atom's unless the density has a maximum there.", "The values leave out spin–orbit coupling."], "structure": {"cell": {"a": 4.766, "c": 8.576}, "sites": [["Li", "2c", 0, 0, 0.3258], ["Li", "2d", "1/3", "2/3", 0.1096], ["Li", "2d", "1/3", "2/3", 0.4295], ["Mg", "1a", 0, 0, 0], ["Pb", "2d", "1/3", "2/3", 0.7665]], "relaxed_in": "r²SCAN", "starting_structure": "a calculated one from the Alexandria database"}, "values": {"mean_charges_e": {"Li": 0.84, "Mg": 1.1, "Pb": -3.08}, "mean_basin_volumes_Å3": {"Li": 4.1, "Mg": 12.4, "Pb": 65.9}}, "ground_state": {"method": "r²SCAN", "program": "our DFT code", "energy_above_hull_meV_per_atom": 24, "magnetic_order": "none"}, "notes_on_the_results": {"notes": ["The remaining notes are on the crystal's structure and ground state.", "The crystal lies 24 meV per atom above another structure of this formula, one from our own calculations in space group P3m1."]}, "run_times": {"this_property": ["Our DFT code, r²SCAN single point with Bader charges (9 atoms, 648 k-points): 7 s on 4 vCPUs (AMD EPYC)."]}}